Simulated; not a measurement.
{"formula": "NiPtHfO6", "space_group": "P4_2nm", "property": "band gap", "method": {"name": "HSE06, without phonons or spin–orbit coupling", "program": "dft", "known_error": "In our tests on 44 magnetic insulators of 3d metals, HSE06 missed the measured gap, mostly an edge of absorption, by 0.7 eV on average, and was usually too wide."}, "notes": ["Whether the gap is direct is judged in the zone of the magnetic cell, which is twice as large as the crystal's primitive cell and folds its bands.", "HSE06 with spin–orbit coupling isn't set up here for magnets.", "Spin–orbit coupling, which is left out, may change this gap.", "The remaining notes are on the crystal's structure and ground state.", "The magnetic orders were compared without spin–orbit coupling, which is strong on Pt, and can change which is lowest.", "r²SCAN+U can choose the wrong magnetic order, or give one to a crystal that really has none."], "caution": "Some of these results are doubtful; see the notes after them.", "values": {"band_gap_eV": 0.7, "gap_type": "direct", "least_direct_gap_eV": 0.7, "band_gap_with_spin_orbit_eV": null, "sizes_of_the_largest_moments_within_atomic_spheres_μB": {"Ni": 1.67, "Pt": 0.56, "O": 0.18}}, "structure": {"cell": {"a": 4.652, "c": 9.34}, "sites": [["Ni", "2a", 0, 0, 0], ["Pt", "2a", 0, 0, 0.3356], ["Hf", "2a", 0, 0, 0.6661], ["O", "4c", 0.1886, 0.1886, 0.1727], ["O", "4c", 0.1979, 0.1979, 0.4954], ["O", "4c", 0.2088, 0.2088, 0.8342]], "relaxed_in": "r²SCAN+U (U = 2.4 eV on Ni)", "starting_structure": "a calculated one from the Alexandria database"}, "ground_state": {"method": "r²SCAN+U", "program": "dft", "energy_above_hull_meV_per_atom": 128, "band_gap_eV": 0.12, "band_gap_with_spin_orbit_eV": 0.0, "magnetic_order": "antiferromagnetic"}, "notes_on_the_results": {"notes": ["HSE06 can hold up moments and open a false gap in a compound of a 4d or 5d metal that is really a metal, as many ruthenates and molybdates are."]}, "run_times": {"this_property": ["HSE06 single point with band energies, 3 runs (36 atoms, 32 k-points, spin-polarised): from 1.8 min to 2.2 min (both of those: bands at 6 k-points) on 32 vCPUs (AMD EPYC), summing to 5.9 min.", "PBEsol+U single point, 6 runs (36 atoms, 9 k-points, spin-polarised): 17 to 27 s each on 4 vCPUs (AMD EPYC), summing to 2.1 min.", "PBEsol+U search for the lowest filling of the orbitals (36 atoms, 9 k-points, spin-polarised, light settings): 68 s on 4 vCPUs (AMD EPYC).", "Together these used 3.4 vCPU-hours."]}}